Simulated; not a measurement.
{"formula": "Mg2PH", "space_group": "R-3m", "property": "spin–orbit splittings at the band edges", "method": {"name": "r²SCAN with spin–orbit coupling", "program": "dft", "known_error": "In our tests on 11 semiconductors with no atom heavier than tellurium, r²SCAN's split-off energies were typically 5% under the measured ones (in Carrier and Wei, arXiv:cond-mat/0403409), while its gaps are usually too narrow, and its spin splittings have had only one test against measurement (Sakano et al., arXiv:1205.3005)."}, "notes": ["The bands, and so the gap, were made self-consistent with spin–orbit coupling, with no atom moved.", "The crystal has an inversion, which with time reversal keeps every level twofold, so no band's spins are split.", "Coordinates of k are in the reciprocal axes of the conventional cell.", "The remaining notes are on the crystal's structure and ground state.", "The gap in r²SCAN is typically 20 to 30% too narrow, by our tests."], "values": {"r²SCAN_gap_without_the_coupling_eV": 2.3, "r²SCAN_gap_with_the_coupling_eV": 2.28, "valence_top_at": "Γ", "conduction_bottom_at": "zone-boundary point k = (0.5, 0, 0.5)", "valence_spin_splitting_meV": 0, "valence_spin_splitting_coefficient_α_eV_Å": 0, "conduction_spin_splitting_meV": 0, "conduction_spin_splitting_coefficient_α_eV_Å": 0}, "structure": {"cell": {"a": 4.006, "c": 17.608}, "sites": [["Mg", "6c", 0, 0, 0.3979], ["P", "3a", 0, 0, 0], ["H", "3b", 0, 0, 0.5]], "relaxed_in": "r²SCAN", "starting_structure": "a calculated one from the Alexandria database"}, "ground_state": {"method": "r²SCAN", "program": "dft", "energy_above_hull_meV_per_atom": 66, "magnetic_order": "none"}, "notes_on_the_results": {"notes": ["Without the coupling, neither edge is a threefold level that lies clear of the other bands, so no split-off energy is given."]}, "run_times": {"this_property": ["r²SCAN+SOC single point with band energies (4 atoms, 108 k-points, with a search for the band edges over many further k-points): 9 s on 4 vCPUs (Intel Xeon)."]}}